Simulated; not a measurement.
{"formula": "Ni2InSnO6", "space_group": "R3", "property": "band gap", "method": {"name": "HSE06, without phonons or spin–orbit coupling", "program": "dft", "known_error": "In our tests HSE06 and r²SCAN disagreed on which magnets are half-metals, as on Co₂MnSi and Co₂FeSi, and we have no test of one spin's gap against measurement."}, "notes": ["HSE06 exaggerates a metal's splitting of the spins, and can make a half-metal of one that really has no such gap, or no moments.", "The calculation keeps the crystal's symmetry, so it could miss a gap that needs orbitals or charges to order, or atoms to pair.", "The remaining notes are on the crystal's structure and ground state.", "r²SCAN+U can choose the wrong magnetic order, or give one to a crystal that really has none."], "caution": "The crystal's structure or ground state is in some doubt; see the notes after the results.", "values": {"band_gap_eV": 0.0, "gap_of_one_spin_eV": 4.0, "sizes_of_the_largest_moments_within_atomic_spheres_μB": {"Ni": 1.52}}, "structure": {"cell": {"a": 5.208, "c": 13.928}, "sites": [["Ni", "3a", 0, 0, 0], ["Ni", "3a", 0, 0, 0.4967], ["In", "3a", 0, 0, 0.2083], ["Sn", "3a", 0, 0, 0.7015], ["O", "9b", 0.0148, 0.3119, 0.0931], ["O", "9b", 0.0238, 0.6353, 0.263]], "relaxed_in": "r²SCAN+U (U = 2.4 eV on Ni)", "starting_structure": "a calculated one from the Alexandria database"}, "ground_state": {"method": "r²SCAN+U", "program": "dft", "energy_above_hull_meV_per_atom": 54, "band_gap_eV": 0.0, "band_gap_with_spin_orbit_eV": 0.0, "magnetic_order": "ferromagnetic", "kind_of_order_is_decided_in_this_method": false}, "notes_on_the_results": {"notes": ["It is a half-metal in HSE06: the minority spin has a gap of 4.00 eV, with the Fermi level about 1.3 eV above the gap's lower edge.", "In r²SCAN+U it is a half-metal too.", "The remaining notes are on the crystal's structure and ground state.", "The magnetic order is undecided, since the lowest states are too close to rank with confidence.", "The gap depends on the order: in r²SCAN+U and on the same k-points, another state, with opposed spins and no net moment, has a gap of 0.50 eV.", "The Ni ions lie on a symmetry axis and, by a rough count from the net moment, may have their d level partly filled, and no run started from a Jahn–Teller distortion that alternates from ion to ion. So r²SCAN+U could have missed a gap that needs such a distortion, or an order of the orbitals or charges.", "The crystal comes out as a metal with its U, which suits insulators: a U favours moments, and an order of charges or orbitals that would open a gap can be missed."]}, "run_times": {"this_property": ["HSE06 single point with band energies, 2 runs (10 atoms, 5×5×5 k-mesh, bands at 7 k-points, spin-polarised): 60 to 77 s each on 16 vCPUs (AMD EPYC).", "PBEsol+U single point, 2 runs (10 atoms, 3×3×3 k-mesh, spin-polarised): 6 s each on 4 vCPUs (AMD EPYC).", "PBEsol+U search for the lowest filling of the orbitals (10 atoms, 3×3×3 k-mesh, spin-polarised, light settings): 8 s on 4 vCPUs (AMD EPYC).", "Together these used 38 vCPU-minutes."]}}